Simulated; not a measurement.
{"formula": "KFe(CO)3(CN)3", "space_group": "R-3", "property": "electric field gradients and quadrupole couplings", "method": {"name": "r²SCAN+rVV10", "program": "dft", "known_error": "In our tests on 74 crystals, 83 quadrupole couplings of various elements lay typically 10% from the measured ones, and within 25% four times in five, though small ones can be far off."}, "notes": ["The gradients are for atoms at rest. Vzz is the tensor's principal value of largest size. A coupling is the size of eQVzz/h, for the isotope's tabulated quadrupole moment Q (Stone, IAEA, INDC(NDS)-0833, 2021). A site's number counts its element's sites in the structure's order.", "The remaining notes are on the crystal's structure and ground state.", "The gap in r²SCAN+rVV10 is typically 20 to 30% too narrow, by our tests."], "values": {"sites": {"K": {"Vzz_1e21_V_per_m2": -1.31, "asymmetry": 0.0, "isotope": "39K", "quadrupole_coupling_size_MHz": 1.91, "highest_NQR_line_MHz": 0.954}, "Fe": {"Vzz_1e21_V_per_m2": -0.79, "asymmetry": 0.0}, "C1": {"Vzz_1e21_V_per_m2": -4.89, "asymmetry": 0.01}, "C2": {"Vzz_1e21_V_per_m2": -7.17, "asymmetry": 0.01}, "O": {"Vzz_1e21_V_per_m2": -2.15, "asymmetry": 0.21, "isotope": "17O", "quadrupole_coupling_size_MHz": 1.33, "highest_NQR_line_MHz": 0.395}, "N": {"Vzz_1e21_V_per_m2": -7.43, "asymmetry": 0.03, "Vzz_axis": "towards a neighbouring C", "isotope": "14N", "quadrupole_coupling_size_MHz": 3.67, "highest_NQR_line_MHz": 2.78}}}, "structure": {"cell": {"a": 6.718, "c": 36.778}, "sites": [["K", "6c", 0, 0, 0.1674], ["Fe", "6c", 0, 0, 0.4011], ["C", "18f", 0.0044, 0.2278, 0.5671], ["C", "18f", 0.0118, 0.2384, 0.3768], ["O", "18f", 0.0229, 0.3957, 0.3633], ["N", "18f", 0.0043, 0.3647, 0.5479]], "relaxed_in": "r²SCAN+rVV10", "starting_structure": "a measured one from the Crystallography Open Database"}, "ground_state": {"method": "r²SCAN+rVV10", "program": "dft", "energy_above_hull_meV_per_atom": 385, "magnetic_order": "none"}, "notes_on_the_results": {"notes": ["Among the atoms of N, Vzz lies along 3 different directions.", "By Löwdin's projections, N's p orbital along the axis of Vzz holds 1.49 electrons, and the two across it 1.17 each on average. These counts move charge from anions to cations, so they compare only between sites with like neighbours, and to about 0.03 electron. In our tests such counts followed large changes of a gradient, but not always those of about 10%.", "The remaining notes are on the crystal's structure and ground state.", "Its volume ends 7% smaller than in the measured structure from which it began. The calculation leaves out thermal and zero-point expansion."]}, "run_times": {"this_property": ["r²SCAN+rVV10 single point with electric field gradients (28 atoms, 98 k-points): 17 s on 16 vCPUs (AMD EPYC).", "r²SCAN+rVV10 single point (28 atoms, 98 k-points): 18 s on 16 vCPUs (AMD EPYC).", "Together these used 9.3 vCPU-minutes."]}}